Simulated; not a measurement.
{"formula": "CaCoSi3", "space_group": "Cmmm", "property": "electric field gradients and quadrupole couplings", "method": {"name": "r²SCAN", "program": "dft", "known_error": "In our tests on 74 crystals, 83 quadrupole couplings of various elements lay typically 10% from the measured ones, and within 25% four times in five, though small ones can be far off."}, "notes": ["The gradients are for atoms at rest. Vzz is the tensor's principal value of largest size. A coupling is the size of eQVzz/h, for the isotope's tabulated quadrupole moment Q (Stone, IAEA, INDC(NDS)-0833, 2021). A site's number counts its element's sites in the structure's order.", "The remaining notes are on the crystal's structure and ground state.", "r²SCAN puts the magnetic metals Cr, Fe and Co too low in energy beside many of their compounds, so one that has been made can seem unstable, most of all where that element is among its competing phases."], "caution": "Some of these results are doubtful; see the notes after them.", "structure": {"cell": {"a": 3.878, "b": 21.087, "c": 4.071}, "sites": [["Ca", "4i", 0, 0.1685, 0], ["Co", "4j", 0, 0.3927, 0.5], ["Si", "4i", 0, 0.444, 0], ["Si", "4j", 0, 0.0559, 0.5], ["Si", "4j", 0, 0.2843, 0.5]], "relaxed_in": "r²SCAN", "starting_structure": "a calculated one from the Alexandria database"}, "values": {"sites": {"Ca": {"Vzz_1e21_V_per_m2": 1.22, "asymmetry": 0.19, "isotope": "43Ca", "quadrupole_coupling_size_MHz": 1.21, "highest_NQR_line_MHz": 0.258}, "Co": {"Vzz_1e21_V_per_m2": -4.16, "asymmetry": 0.06, "Vzz_axis": "along b (towards a neighbouring Si)", "isotope": "59Co", "quadrupole_coupling_size_MHz": 42.3, "highest_NQR_line_MHz": 9.06}, "Si1": {"Vzz_1e21_V_per_m2": 6.42, "asymmetry": 0.36}, "Si2": {"Vzz_1e21_V_per_m2": 7.16, "asymmetry": 0.16}, "Si3": {"Vzz_1e21_V_per_m2": -2.32, "asymmetry": 0.79}}}, "ground_state": {"method": "r²SCAN", "program": "dft", "energy_above_hull_meV_per_atom": 96, "magnetic_order": "none"}, "notes_on_the_results": {"notes": ["By Löwdin's projections, Co's d orbitals hold 8.06 electrons, and dxy + dx²−y² − (dxz + dyz)/2 − dz² is −0.09, with z along the axis of Vzz. These counts move charge from anions to cations, so they compare only between sites with like neighbours, and to about 0.03 electron. A positive imbalance makes Vzz more positive, but uneven p orbitals, which aren't counted, often outweigh it.", "At Ca, Si1, Si2 and Si3, a coarser mesh of k-points may change the gradient by up to a quarter, or by 0.04 × 10²¹ V/m² where it is small.", "The remaining notes are on the crystal's structure and ground state.", "Another structure of this formula, one built by analogy with a form of CaIrSi₃, in space group I4mm, lies 30 meV per atom below the crystal."]}, "run_times": {"this_property": ["r²SCAN single point with electric field gradients, 2 runs (10 atoms): 26 s (1,404 k-points) and 32 s (2,520 k-points) on 16 vCPUs (Intel Xeon).", "r²SCAN single point (10 atoms, 560 k-points): 38 s on 4 vCPUs (Intel Xeon).", "Together these used 18 vCPU-minutes."]}}